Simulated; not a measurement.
{"material": "amorphous Ta₅₃Al₃₁Nb₁₆ oxide", "family": "optical oxide films and glasses", "design": {"base": "Ta", "second": "Al", "second_percent": 31, "third": "Nb", "third_percent": 16, "fourth": null, "fourth_percent": 0}, "nominal_atomic_percent": {"Al": 9.72, "Nb": 5.02, "O": 68.65, "Ta": 16.61}, "method": "One cell of this glass, which learned potentials quenched from the melt and DFT then relaxed. One cell's values scatter about the glass's. Springs kept the hot anions from pairing. So fast a quench leaves more disorder than a real glass has, and the composition may really crystallise or unmix. VASP then calculated the cells in r²SCAN+rVV10 at one k-point, without spin. A cell counts as relaxed if no force is over 0.15 eV/Å. A learned potential proposes how the ions follow a strain or a field, and directions in which it slides are pinned. That can leave one cell's modulus a fifth too high. The moduli are Voigt's averages, an upper bound. Neighbours are counted within 1.32 times the cation's usual distance to its three nearest anions, and their means are over the cations. The mean bond length averages each kind of bond's median. The formation energy is from the elements' crystals and molecules, whose runs had their own cutoff and k-meshes, with no correction. The electrons' responses are plain r²SCAN's. The spectrum is of independent electrons on a finer mesh, with the empty bands raised by HSE06's shift. Tauc's line is fitted where α is 30,000 to 200,000 per cm, and no gap is given where it ends well below the cells' lowest transitions. The index is at 633 nm, from ε∞ in a finite field, with that spectrum's dispersion.", "check_against_measurements": {"summary": "Against measurements on dense films and bulk glasses of oxides and oxynitrides, this method's mean error, and its root-mean-square error in a change, were: density 1% low and 5% (45 cases); Young's modulus 18% low and 21% (29 cases); index 1% high and 3% (34 cases); dielectric constant κ 3% low and 37% (76 cases); Tauc gap 13% low and 23% (31 cases, and 1 with no value). Over amorphous materials of all sorts, they were 1% high and 2% for 50 bond lengths, and 1% high and 13% for 53 coordination numbers. No formation energy or thermal conductivity was compared.", "properties": {"density": {"bar": "met", "least_change_taken_as_resolved": "12%"}, "Young's modulus": {"bar": "missed, with an error in a change of 21% (23% among films), against a bar of 11% and 64% for predicting no change", "least_change_taken_as_resolved": "26%"}, "refractive index": {"bar": "missed, with an error in a change of 4.1% among films, against a bar of 3.5% and 19% for predicting no change", "least_change_taken_as_resolved": "7%"}, "dielectric constant κ": {"bar": "missed, with an error in a change of 37% (45% among films), against a bar of 15% and 90% for predicting no change", "least_change_taken_as_resolved": "57%"}, "Tauc gap": {"bar": "missed, with an error in a change of 23%, against a bar of 9% and 39% for predicting no change", "least_change_taken_as_resolved": "26%"}, "mean bond length": {"bar": "missed, with an error in a change of 2.7% among films, against a bar of 2% and 22% for predicting no change", "least_change_taken_as_resolved": "4%"}, "mean coordination number": {"bar": "missed, with an error in a change of 13% (15% among films), against a bar of 10% and 69% for predicting no change", "least_change_taken_as_resolved": "17%"}}}, "atoms_in_the_cell": {"Al": 10, "Nb": 5, "O": 70, "Ta": 17}, "density_g_per_cm3": 5.789, "youngs_modulus_gpa": 80.623, "mean_coordination": 5.094, "mean_bond_length_angstrom": 1.91, "formation_energy_ev_per_atom": -3.015, "bulk_modulus_gpa": 50.539, "shear_modulus_gpa": 32.664, "failures": [], "structure_from_the_learned_potential": {"cubic_cell_side_angstrom": 11.264, "positions_angstrom": {"Al": [[2.838, 10.049, 11.246], [8.814, 9.801, 10.376], [4.199, 7.54, 9.643], [4.757, 7.228, 6.4], [6.489, 0.532, 10.798], [11.082, 9.222, 0.675], [6.043, 8.261, 4.021], [10.365, 10.381, 5.778], [0.812, 4.25, 7.055], [5.88, 3.467, 9.318]], "Nb": [[2.26, 4.778, 9.574], [8.55, 4.218, 4.139], [2.573, 1.36, 9.902], [4.789, 10.091, 8.448], [7.661, 0.954, 5.801]], "O": [[5.599, 4.868, 10.348], [7.05, 10.263, 2.021], [8.218, 0.189, 10.642], [10.172, 4.942, 0.847], [8.407, 0.459, 3.927], [1.596, 8.971, 0.73], [0.421, 3.158, 0.048], [0.983, 5.704, 6.147], [5.901, 0.805, 5.541], [6.946, 4.704, 3.373], [0.435, 4.677, 8.794], [9.824, 3.143, 8.604], [9.205, 5.821, 10.045], [1.479, 5.71, 10.99], [3.088, 7.569, 5.733], [6.629, 2.006, 9.871], [9.205, 7.996, 6.27], [10.076, 10.207, 1.731], [4.689, 4.986, 1.892], [4.039, 9.899, 1.29], [7.86, 8.565, 3.829], [5.823, 7.3, 10.356], [1.75, 10.539, 9.784], [8.983, 2.907, 10.859], [3.663, 9.154, 9.933], [8.194, 2.774, 5.19], [6.397, 10.149, 7.489], [3.138, 3.221, 10.192], [7.345, 4.305, 8.709], [7.733, 1.667, 7.526], [11.073, 7.45, 1.022], [0.136, 10.02, 7.173], [0.548, 3.015, 5.886], [5.188, 6.659, 4.417], [4.668, 8.122, 7.982], [11.008, 0.634, 5.195], [8.631, 10.566, 6.278], [5.003, 2.981, 7.894], [9.913, 3.618, 2.994], [10.624, 9.869, 10.346], [3.865, 10.557, 6.749], [3.605, 7.04, 0.352], [2.206, 11.177, 4.522], [5.84, 7.621, 2.197], [8.495, 9.167, 8.815], [2.451, 7.248, 2.925], [3.106, 1.956, 5.653], [2.469, 3.94, 7.606], [10.114, 9.432, 4.292], [9.133, 5.636, 5.167], [3.937, 0.636, 8.974], [5.062, 9.826, 4.025], [5.199, 3.481, 4.915], [5.837, 10.448, 9.97], [1.202, 5.215, 2.204], [9.786, 0.49, 8.726], [4.656, 5.465, 6.738], [3.32, 6.131, 9.07], [8.756, 8.39, 0.234], [1.048, 2.422, 3.057], [0.149, 7.205, 4.27], [5.672, 0.995, 0.952], [7.249, 7.009, 8.113], [0.998, 1.405, 8.775], [9.085, 6.624, 2.729], [4.406, 0.945, 3.32], [6.27, 8.12, 5.878], [3.091, 4.948, 4.461], [2.652, 0.62, 0.298], [7.385, 5.974, 0.54]], "Ta": [[1.834, 7.009, 1.214], [8.563, 1.816, 9.243], [4.966, 4.944, 3.765], [3.996, 0.073, 5.043], [5.204, 10.953, 2.19], [1.243, 1.651, 4.809], [5.461, 6.45, 0.873], [8.669, 10.178, 2.979], [7.686, 8.712, 7.224], [0.199, 10.887, 8.808], [7.232, 5.909, 9.623], [9.209, 6.655, 0.877], [9.603, 7.472, 4.49], [1.959, 6.512, 4.781], [10.266, 4.107, 10.209], [0.218, 3.727, 1.882], [4.09, 3.7, 6.515]]}}, "structure_relaxed_by_dft": {"cubic_cell_side_angstrom": 11.224, "positions_angstrom": {"Al": [[2.828, 10.021, 11.206], [8.77, 9.773, 10.368], [4.198, 7.523, 9.606], [4.771, 7.191, 6.368], [6.472, 0.54, 10.796], [11.052, 9.195, 0.671], [6.034, 8.215, 3.991], [10.325, 10.329, 5.753], [0.773, 4.251, 7.021], [5.825, 3.454, 9.297]], "Nb": [[2.266, 4.777, 9.512], [8.531, 4.21, 4.12], [2.552, 1.358, 9.883], [4.788, 10.072, 8.427], [7.607, 0.946, 5.777]], "O": [[5.548, 4.866, 10.314], [7.025, 10.202, 2.002], [8.198, 0.208, 10.631], [10.17, 4.922, 0.84], [8.345, 0.45, 3.915], [1.598, 8.938, 0.73], [0.437, 3.128, 0.027], [0.958, 5.721, 6.141], [5.849, 0.808, 5.495], [6.915, 4.709, 3.369], [0.426, 4.687, 8.759], [9.798, 3.134, 8.555], [9.184, 5.826, 10.016], [1.485, 5.685, 10.956], [3.093, 7.568, 5.736], [6.586, 2.001, 9.856], [9.215, 7.985, 6.264], [10.076, 10.213, 1.716], [4.632, 4.964, 1.881], [4.057, 9.828, 1.251], [7.856, 8.509, 3.8], [5.832, 7.283, 10.306], [1.727, 10.536, 9.784], [8.942, 2.921, 10.822], [3.634, 9.135, 9.87], [8.141, 2.761, 5.159], [6.39, 10.166, 7.442], [3.144, 3.227, 10.139], [7.322, 4.249, 8.708], [7.674, 1.665, 7.493], [11.039, 7.426, 1.04], [0.14, 9.97, 7.137], [0.521, 3.028, 5.839], [5.166, 6.641, 4.436], [4.713, 8.1, 7.953], [10.917, 0.643, 5.175], [8.596, 10.505, 6.262], [4.974, 2.951, 7.861], [9.885, 3.59, 2.974], [10.576, 9.818, 10.303], [3.845, 10.536, 6.754], [3.61, 7.029, 0.316], [2.148, 11.102, 4.54], [5.819, 7.565, 2.2], [8.419, 9.117, 8.825], [2.492, 7.219, 2.917], [3.072, 1.938, 5.631], [2.44, 3.942, 7.562], [10.083, 9.399, 4.259], [9.126, 5.599, 5.188], [3.934, 0.654, 8.966], [5.043, 9.779, 4.014], [5.166, 3.437, 4.873], [5.831, 10.411, 9.96], [1.218, 5.201, 2.215], [9.732, 0.488, 8.691], [4.673, 5.43, 6.723], [3.293, 6.148, 8.996], [8.724, 8.373, 0.287], [1.073, 2.39, 3.029], [0.159, 7.193, 4.218], [5.671, 1.021, 0.996], [7.243, 6.953, 8.044], [0.997, 1.408, 8.709], [9.046, 6.52, 2.744], [4.322, 0.92, 3.298], [6.275, 8.112, 5.851], [3.078, 4.932, 4.495], [2.677, 0.62, 0.326], [7.368, 5.932, 0.532]], "Ta": [[1.836, 6.981, 1.212], [8.513, 1.84, 9.207], [4.958, 4.924, 3.748], [3.955, 0.048, 5.022], [5.181, 10.9, 2.185], [1.216, 1.636, 4.792], [5.442, 6.405, 0.854], [8.657, 10.142, 2.955], [7.667, 8.712, 7.19], [0.183, 10.856, 8.766], [7.218, 5.896, 9.572], [9.183, 6.62, 0.888], [9.569, 7.426, 4.484], [1.961, 6.511, 4.778], [10.249, 4.106, 10.171], [0.243, 3.699, 1.872], [4.064, 3.676, 6.475]]}}, "run_times": ["melt and quench on the learned potential PET-MAD-S 1.6 (with VASP's single points, to correct its pressure), 4 runs (102 atoms): 6,138 to 6,694 s each on 4 vCPUs (AMD EPYC).", "r²SCAN+rVV10 relaxation in VASP, 6 runs (96 to 102 atoms): 476 to 1,102 s each on 16 vCPUs (AMD EPYC, Intel Xeon).", "r²SCAN response to a field in VASP, 4 runs (102 atoms): 1,513 to 4,747 s each on 16 vCPUs (AMD EPYC).", "r²SCAN+rVV10 force constants in VASP, 4 runs (102 atoms): 516 to 949 s each on 16 vCPUs (AMD EPYC, Intel Xeon).", "r²SCAN+rVV10 elastic constants in VASP, 6 runs (96 to 102 atoms): 711 to 1,458 s each on 16 vCPUs (AMD EPYC, Intel Xeon).", "HSE06 levels in VASP, 4 runs (102 atoms): 169 to 316 s each on 16 vCPUs (AMD EPYC, Intel Xeon).", "r²SCAN optical spectrum in VASP, 4 runs (102 atoms): 385 to 694 s each on 16 vCPUs (AMD EPYC, Intel Xeon).", "r²SCAN response to a field in VASP (again, by damped steps, as the Born charges had missed their sum rule), 2 runs (102 atoms): 2,241 to 2,402 s each on 16 vCPUs (Intel Xeon).", "melt and quench on the learned potential PET-MAD-S 1.6, 2 runs (96 to 102 atoms): 8,744 to 9,305 s each on 4 vCPUs (AMD EPYC)."]}